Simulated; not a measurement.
{"formula": "Fe19Ge12", "space_group": "C2", "property": "orbital make-up of the electronic states", "method": {"name": "r²SCAN, with Löwdin's projections of the states", "program": "our DFT code", "known_error": "In our tests on 61 crystals, our DFT code and VASP agreed within 0.05 eV on a centre and 1 point on a share nine times in ten, but another choice of orbitals often changes a share by 10 to 60% of itself, and typically moves a centre by 0.1 eV, or by 0.3 for an early metal's d and 0.7 for a metal's p."}, "notes": ["Our DFT code projects the states on free atoms' orbitals, made orthogonal by Löwdin's method, and our own script averages over energy, so counts and shares are approximate.", "A shell's centre is the mean energy of the middle 80% of its filled states, over all its element's atoms, and its marks are the means around their 10% and 90% points. Its count includes its share of the bonds, so a formally empty shell has one too.", "Energies are from the Fermi level, and states are counted down to −12 eV, or −17 for Ge 4s and Ge 4p. A shell may have gaps between its marks, so its centre is a mean and needn't be a level. Weight in a distant band can pull a mark far out, and the centre too.", "Densities of states are of both spins, and are converged to about 5%, except beside narrow peaks and in dips. Those at the Fermi level are averaged over about 0.1 eV, so beside a steep edge they take in its tail.", "The rest of the states lies in shells that aren't named, such as most elements' outer s, or in no orbital, as between the atoms. Most metals' empty p shells aren't projected on, so their neighbours' counts and shares take in part of that weight.", "The remaining notes are on the crystal's structure and ground state.", "r²SCAN puts the magnetic metals Cr, Fe and Co too low in energy beside many of their compounds, so one that has been made can seem unstable, most of all where that element is among its competing phases.", "r²SCAN can give a metal moments that are too large, or that the real one lacks, and can choose the wrong order."], "values": {"filled_shells": {"Fe 3d": {"electrons_per_atom": 6.8, "centre_eV": -2.85, "lower_mark_eV": -5.0, "upper_mark_eV": -0.9}, "Ge 4s": {"electrons_per_atom": 1.5, "centre_eV": -9.45, "lower_mark_eV": -11.5, "upper_mark_eV": -4.0}, "Ge 4p": {"electrons_per_atom": 3.1, "centre_eV": -4.12, "lower_mark_eV": -7.3, "upper_mark_eV": -1.3}}, "states_at_the_fermi_level_per_eV_per_atom": 0.51, "mean_states_per_eV_per_atom_in_ranges_from_the_fermi_level": {"−1.5 to 0 eV": 0.65, "−0.3 to 0 eV": 0.47, "0 to 0.3 eV": 0.52, "0 to 1.5 eV": 0.77}, "shares_at_the_fermi_level_percent": {"Fe 3d": 73, "Ge 4p": 17, "Ge 4s": 4, "the rest": 6}, "states_at_the_fermi_level_per_eV_per_atom_of_its_element": {"Fe 3d": 0.61, "Ge 4s": 0.051, "Ge 4p": 0.23}}, "structure": {"cell": {"a": 11.932, "b": 6.928, "c": 9.984, "beta": 90.96}, "sites": [["Fe", "2a", 0, 0, 0], ["Fe", "4c", -0.0045, 0.6567, 0.751], ["Fe", "4c", 0.0013, 0.3359, 0.6248], ["Fe", "4c", 0.0091, 0.3213, 0.875], ["Fe", "4c", 0.155, 0.8236, 0.8751], ["Fe", "4c", 0.1658, 0.8196, 0.1255], ["Fe", "4c", 0.1686, 0.1485, 0.7542], ["Fe", "4c", 0.166, 0.8233, 0.6252], ["Fe", "4c", 0.1722, 0.4931, 0.4832], ["Fe", "4c", 0.1703, 0.8129, 0.3751], ["Ge", "2a", 0, 0.638, 0], ["Ge", "2b", 0, 0.6827, 0.5], ["Ge", "4c", 0.0189, 0.0095, 0.2561], ["Ge", "4c", 0.1464, 0.1424, 0.4962], ["Ge", "4c", 0.1672, 0.4433, 0.2317], ["Ge", "4c", 0.1813, 0.1633, 0.0102], ["Ge", "4c", 0.181, 0.5028, 0.7469]], "relaxed_in": "r²SCAN", "starting_structure": "a guess, made by putting other elements into another crystal's structure, and relaxing or resizing it with learned potentials"}, "ground_state": {"method": "r²SCAN", "program": "our DFT code", "energy_above_hull_meV_per_atom": 64, "magnetic_order": "ferromagnetic"}, "notes_on_the_results": {"notes": ["Within 1.5 eV of the Fermi level the density of states, per eV and atom and averaged over about 0.1 eV, is highest (1.15) at +1.45 eV. Within 1.5 eV of the Fermi level it is lowest (0.46) at −0.15 eV."]}, "run_times": {"this_property": ["Our DFT code, r²SCAN single point with density of states (31 atoms, 144 k-points, 847-point k-mesh for the density of states, spin-polarised): 18 min on 16 vCPUs (AMD EPYC)."]}}